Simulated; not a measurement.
{"formula": "V2Ni9Pt", "space_group": "P4/mmm", "property": "electric field gradients and quadrupole couplings", "method": {"name": "r²SCAN", "program": "our DFT code", "known_error": "These runs use's own PAW data, which differ from the ground state's."}, "notes": ["The gradients are for atoms at rest. Vzz is the tensor's principal value of largest size. A coupling is the size of eQVzz/h, for the isotope's tabulated quadrupole moment Q (Stone, IAEA, INDC(NDS)-0833, 2021). A site's number counts its element's sites in the structure's order.", "Spin–orbit coupling is left out, which can move the gradients at and beside Pt. In our tests it moved some heavy elements' by next to nothing, and Bi's in Bi₂Se₃ by over half.", "We haven't compared a gradient at Pt with measurement, so the known error doesn't cover it."], "caution": "Some of these results are doubtful; see the notes after them.", "values": {"sites": {"V": {"Vzz_1e21_V_per_m2": 0.08, "asymmetry": 0.0, "isotope": "51V", "quadrupole_coupling_size_MHz": 0.095, "highest_NQR_line_MHz": 0.02}, "Ni1": {"Vzz_1e21_V_per_m2": null}, "Ni2": {"Vzz_1e21_V_per_m2": -2.74, "asymmetry": 0.04, "isotope": "61Ni", "quadrupole_coupling_size_MHz": 10.7, "highest_NQR_line_MHz": 5.36}, "Ni3": {"Vzz_1e21_V_per_m2": -3.71, "asymmetry": 0.0, "isotope": "61Ni", "quadrupole_coupling_size_MHz": 14.5, "highest_NQR_line_MHz": 7.26}, "Ni4": {"Vzz_1e21_V_per_m2": -1.9, "asymmetry": 0.31, "isotope": "61Ni", "quadrupole_coupling_size_MHz": 7.43, "highest_NQR_line_MHz": 3.77}, "Pt": {"Vzz_1e21_V_per_m2": -3.77, "asymmetry": 0.0, "Vzz_axis": "along c"}}}, "structure": {"cell": {"a": 3.556, "c": 10.594}, "sites": [["V", "2g", 0, 0, 0.3308], ["Ni", "1c", 0.5, 0.5, 0], ["Ni", "2e", 0, 0.5, 0.5], ["Ni", "2h", 0.5, 0.5, 0.339], ["Ni", "4i", 0, 0.5, 0.1786], ["Pt", "1a", 0, 0, 0]], "relaxed_in": "r²SCAN", "starting_structure": "a calculated one from the Alexandria database"}, "ground_state": {"method": "r²SCAN", "program": "our DFT code", "energy_above_hull_meV_per_atom": 49, "magnetic_order": "none"}, "notes_on_the_results": {"notes": ["In 10²¹ V/m², Vzz comes out as +0.27 (asymmetry 0.00) at Ni1. That isn't given as a value, since it changes much with the k-points.", "At Pt, a coarser mesh of k-points changes the gradient by 24%.", "By Löwdin's projections in our DFT code, Pt's d orbitals hold 9.13 electrons, and dxy + dx²−y² − (dxz + dyz)/2 − dz² is −0.05, with z along the axis of Vzz. These counts move charge from anions to cations, so they compare only between sites with like neighbours, and to about 0.03 electron. A positive imbalance makes Vzz more positive, but uneven p orbitals, which aren't counted, often outweigh it.", "The gradient at Pt is what is left of large parts that cancel.", "The gradient at Ni2, Ni3 and Ni4 is less sure than the known error says. In our repeats of gradients over 0.3 × 10²¹ V/m² that passed our other checks, our DFT code's and VASP's sizes differed by over a quarter at 17 of 48 sites of Ni, against 4% of the sites of most other elements.", "At V, Ni2, Ni3 and Ni4, a coarser mesh of k-points may change the gradient by up to a quarter, or by 0.04 × 10²¹ V/m² where it is small."]}, "run_times": {"this_property": ["Our DFT code, r²SCAN single point with electric field gradients (12 atoms, 1,352 k-points): 33 s on 4 vCPUs (Intel Xeon).", "Our DFT code, r²SCAN single point with electric field gradients on a coarser k-mesh as a check (12 atoms, 726 k-points): 19 s on 4 vCPUs (Intel Xeon).", "Our DFT code, r²SCAN single point (12 atoms, 726 k-points): 1.7 min on 4 vCPUs (Intel Xeon).", "Together these used 10 vCPU-minutes."]}}